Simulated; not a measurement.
{"formula": "Nb3Au", "space_group": "Cmmm", "property": "relaxed structure and formation energy", "method": {"name": "r²SCAN", "program": "our DFT code", "known_error": "On alloys and other crystals with few anions or none in our tests, it missed measured formation enthalpies by 0.05 eV per atom and volumes by 1.5% on average. Its competing phases and elements may have used any of our builds. Put on one zero, their energies agreed within 0.13 meV per atom in nine of ten, but about one magnetic run in fifty ended in another state."}, "notes": ["A learned potential took the relaxation's first steps, and DFT finished it. No distortion of lower symmetry was looked for, except any that an order of spins or orbitals brings, so the crystal may be unstable against one.", "The values with spin–orbit coupling rest on a further run, with no atom moved. All the others leave it out. In our tests on six compounds, our DFT code and VASP differed by 0.01 eV per atom on average in the coupling's effect on the formation energy.", "The hull is built from a list of measured and predicted phases of these elements, in the same method. Most of those were relaxed by a learned potential and then loosely by DFT, which in a few left the potential's cell as it was.", "In our tests the cohesive energies of 22 transition metals missed by 0.4 eV per atom on average, and a compound carries its elements' errors in proportion.", "The states at the Fermi level are averaged over about 0.1 eV.", "A label such as Nb1 counts that element's sites, in the structure's order.", "The formation energy is relative to bcc Nb and fcc Au.", "The relaxed crystal is itself among the listed phases, one from the Materials Project."], "structure": {"cell": {"a": 3.468, "b": 4.384, "c": 9.318}, "sites": [["Nb", "2a", 0, 0, 0], ["Nb", "4l", 0, 0.5, 0.2518], ["Au", "2d", 0, 0, 0.5]], "relaxed_in": "r²SCAN", "before_relaxation": {"source": "a calculated one from the Alexandria database", "space_group": "Cmmm", "cell": {"a": 3.513, "b": 4.408, "c": 9.318}, "sites": [["Nb", "2a", 0, 0, 0], ["Nb", "4l", 0, 0.5, 0.2512], ["Au", "2d", 0, 0, 0.5]]}}, "values": {"formation_energy_eV_per_atom": -0.109, "energy_above_hull_meV_per_atom": 26, "cohesive_energy_eV_per_atom": 5.79, "band_gap_eV": 0.0, "states_at_fermi_level_per_eV_per_atom": 0.71, "unenhanced_sommerfeld_coefficient_mJ_per_K2_per_mol_of_atoms": 1.68, "density_g_per_cm3": 11.15, "volume_Å3_per_atom": 17.71, "magnetic_order": "none", "formation_energy_with_spin_orbit_eV_per_atom": -0.126, "band_gap_with_spin_orbit_eV": 0.0, "states_at_fermi_level_with_spin_orbit_per_eV_per_atom": 0.71, "dimensions_of_bonding": 3, "is_polar": false, "nearest_neighbours_Å": {"Au–Au": 2.79, "Nb–Nb": 2.79}, "neighbours": {"Nb1": "14 Nb at 2.79 to 3.47 Å", "Nb2": "10 Nb at 2.79 to 3.47 Å and 4 Au (2 at 2.89 and 2 at 3.19 Å)", "Au": "4 Au at 2.79 Å and 8 Nb (4 at 2.89 and 4 at 3.19 Å)"}, "lowest_mixture_of_other_formulas": [{"formula": "Nb13Au3", "space_group": "Pmmm", "share_of_atoms": 0.706, "formation_energy_eV_per_atom": -0.11, "structure_is_by_analogy": true}, {"formula": "Nb3Au2", "space_group": "I4/mmm", "share_of_atoms": 0.294, "formation_energy_eV_per_atom": -0.193, "structure_is_from": "the Materials Project"}], "energy_above_that_mixture_meV_per_atom": 26}, "measured": ["Measured on Nb3Au (A15, Pm-3n): Sommerfeld coefficient 5.71 mJ/(K²·mol of atoms).", "Measured on Nb3Au (phase not stated): band gap 0 eV (a metal, no gap).", "Measured on Nb3Au (Pm-3n): band gap 0 eV (a metal, no gap).", "Measured on Nb3Au (Pm-3n): volume 17.56 Å³/atom (diffraction).", "Measured on Nb3Au (Pm-3n): volume 17.66 Å³/atom (diffraction)."], "notes_on_the_results": {"notes": ["Another structure of this formula, a measured one (COD 1510254) in space group Pm-3n, lies 20 meV per atom below the crystal. That structure has a formation energy of −0.129 eV per atom and 17.8 Å³ per atom, and is listed with 8 atoms in its primitive cell. On its own mesh of k-points, that structure's gap is zero in r²SCAN.", "No lower state came from starting with parallel spins."]}, "run_times": {"relaxation_and_ground_state": ["The learned potential PET-MAD, first guess at the structure, which DFT may not use (4 atoms): 10 s on 4 vCPUs (AMD EPYC).", "Our DFT code, r²SCAN single point, 4 runs (4 atoms): from 8 s (484 k-points, light settings) to 16 s (484 k-points, spin-polarised, light settings) on 4 vCPUs (Intel Xeon), summing to 46 s.", "Our DFT code, r²SCAN relaxation (4 atoms, 484 k-points, 6 steps): 16 s on 4 vCPUs (Intel Xeon).", "Our DFT code, r²SCAN relaxation (4 atoms, 2,888 k-points, 7 steps): 21 s on 16 vCPUs (Intel Xeon).", "Our DFT code, r²SCAN single point with band energies (4 atoms, 576 k-points, bands at 522 k-points): 28 s on 4 vCPUs (Intel Xeon).", "Our DFT code, r²SCAN single point with density of states (4 atoms, 3,087 k-points): 15 s on 16 vCPUs (Intel Xeon).", "Our DFT code, r²SCAN+SOC single point with density of states (4 atoms, 3,087 k-points): 43 s on 16 vCPUs (Intel Xeon).", "Together these used 28 vCPU-minutes."]}}